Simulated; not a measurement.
{"formula": "Sc2O3", "space_group": "Ia-3", "property": "an insulator's band gap by Slater's half-occupation idea, a semilocal stand-in for GW", "method": {"name": "the DFT-1/2 method, starting from the crystal as relaxed in r²SCAN", "program": "VASP 6.6.1; Quantum ESPRESSO 7.5 for the free atoms' tabulated potentials", "run_in": "PBEsol-1/2", "in_general": "Ferreira, Marques and Teles's method (2008) adds to PBEsol the change in an atom's potential on losing half an electron, cut off to give the widest gap. It is self-consistent, without spin–orbit coupling. Against Tran and Blaha's measured gaps (2017), ours average 0.3 eV too wide for 32 semiconductors (at worst 1.0), and too narrow for five wide-gap oxides (0.5), seven wide-gap halides (1.0), and copper(I) oxide and halides (0.9). Quantum ESPRESSO's atomic code gives that change in the potential, and VASP the levels. Our own scripts trim the change, add it to the PAW data, choose the shells and radii, and find the band edges.", "caveats": ["Its base functional and its rule for d shells were kept here partly because the alternatives overshot measured gaps further, and this crystal may have been among those compared."]}, "values": {"band_gap_in_PBEsol-1/2_in_eV": 6.13, "excess_of_the_least_direct_gap_over_the_band_gap_in_PBEsol-1/2_in_eV": 0}, "structure": {"cell": {"a": 9.836}, "sites": [["Sc", "8a", 0, 0, 0], ["Sc", "24d", 0.2859, 0, 0.25], ["O", "48e", 0.0955, 0.1415, 0.6311]], "relaxed_in": "r²SCAN", "starting_structure": "a measured one from the Crystallography Open Database"}, "notes_on_the_results": {"notes": ["Band gap in PBEsol-1/2, by VASP, on the structure that r²SCAN gave: 6.13 eV, direct, at Γ.", "In plain PBEsol, the valence top's projection on the atoms' orbitals is 96% O p. Half an electron was taken from O 2p.", "The radius was scanned on a coarser k-mesh, where plain PBEsol gives a gap of 3.84 eV. With O 2p's potential cut off at 1.24, 1.45 and 1.70 Å, the gap is 5.80, 6.12 and 5.99 eV, so 1.50 Å was taken, at the peak of a curve through those.", "With the correction, the projection is 97% O p at the valence top, and 94% Sc d at the conduction bottom.", "Band gap in r²SCAN itself, by our DFT code in the ground state: 4.44 eV, direct, at Γ."]}, "run_times": {"this_calculation": ["VASP, PBEsol-1/2 ground state and band-edge search, with the coarser runs that choose the correction (40 atoms, 3×3×3 k-mesh): 25 min on 16 vCPUs (AMD EPYC)."]}}